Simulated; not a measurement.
{"formula": "MoCrP2", "space_group": "P6_3/mmc", "property": "magnetic moments under pressure", "method": {"name": "r²SCAN, from cells of slightly less and more volume with the shape and atoms relaxed, at 0 K", "program": "dft", "known_error": "In our tests of r²SCAN on three strongly magnetic metals, the net moment's fall with pressure was within 12% of the measured one in two of them, but three times too small in YFe₂, and in 29 crystals whose d ln m/d ln V was 1 or more, another meta-GGA found no magnetic order in half, and typically differed by a factor of two in the rest."}, "notes": ["The remaining notes are on the crystal's structure and ground state.", "r²SCAN puts the magnetic metals Cr, Fe and Co too low in energy beside many of their compounds, so one that has been made can seem unstable, most of all where that element is among its competing phases.", "A non-collinear magnetic order, of which none was calculated, may be lower.", "r²SCAN can give a metal moments that are too large, or that the real one lacks, and can choose the wrong order."], "caution": "The crystal's structure or ground state is in some doubt; see the notes after the results.", "structure": {"cell": {"a": 3.306, "c": 12.125}, "sites": [["Mo", "2b", 0, 0, 0.25], ["Cr", "2a", 0, 0, 0], ["P", "4f", "1/3", "2/3", 0.1224]], "relaxed_in": "r²SCAN", "starting_structure": "a calculated one, made by putting other elements into a structure from the Materials Project or the Crystallography Open Database and relaxing it with the learned potential PET-OMat"}, "values": {"log_moment_slope_with_log_volume": 1.95, "hydrostatic_bulk_modulus_GPa": 133}, "ground_state": {"method": "r²SCAN", "program": "dft", "energy_above_hull_meV_per_atom": 14, "magnetic_order": "antiferromagnetic"}, "notes_on_the_results": {"notes": ["With 2% less and more volume (steps of 0.02 in ln V), and the shape and atoms relaxed, in the same magnetic order, the pressure changes by +2.74 and −2.57 GPa, which is a bulk modulus of 133 GPa. Each 1% of volume changes a by 0.41% and c by 0.17%.", "The integral of the spin density's size, which is 0.79 μB per atom, changes by −4.10% when squeezed and by +3.70% when stretched, so d ln m/d ln V is 1.95.", "The remaining notes are on the crystal's structure and ground state.", "In its magnetic order, a distortion strains the crystal by up to 0.4% and shifts atoms by up to 0.06 Å, which is averaged out in the structure that is given."]}, "run_times": {"this_property": ["r²SCAN relaxation in a fixed cell, 6 runs (32 atoms, 210 k-points, spin-polarised): from 54 s (2 steps) to 2.0 min (5 steps) on 16 vCPUs (AMD EPYC), summing to 8.6 min."]}}